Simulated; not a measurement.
{"formula": "Cd2SiAs4", "space_group": "Pnma", "property": "refractive index and optical absorption", "method": {"name": "r²SCAN by independent particles, moved to HSE06's gap, without excitons, local fields, phonons or spin–orbit coupling", "program": "dft", "known_error": "In our tests on 54 crystals with direct gaps over 1.2 eV, it missed the refractive index measured below the gap by 3% on average, while Abbe numbers were about a quarter too high, and absorption near the edge was often only half the measured."}, "notes": ["Local fields, which are strong in a molecule or a molecular ion, would lower the index most along its bonds, and can halve the birefringence.", "Coordinates of k are in the reciprocal axes of the conventional cell."], "caution": "Some of these results are doubtful; see the notes after them.", "structure": {"cell": {"a": 7.279, "b": 7.362, "c": 12.652}, "sites": [["Cd", "8d", 0.0986, 0.0158, 0.13], ["Si", "4c", 0.4187, 0.25, 0.9195], ["As", "4c", 0.1049, 0.25, 0.9625], ["As", "4c", 0.1099, 0.25, 0.4264], ["As", "8d", 0.0389, -0.005, 0.673]], "relaxed_in": "r²SCAN", "starting_structure": "a guess, made by putting other elements into another crystal's structure, and relaxing or resizing it with learned potentials"}, "values": {"refractive_index_at_long_wavelengths": 3.49, "electronic_permittivity": 12.2, "refractive_index_at_589_nm": 4.05, "refractive_index_at_589_nm_by_polarisation": {"along a": 3.94, "along b": 3.78, "along c": 4.41}, "birefringence_at_long_wavelengths": 0.192, "birefringence_at_589_nm": 0.639, "abbe_number": null, "onset_of_direct_absorption_at_1_per_μm_eV": 1.17, "onset_above_band_gap_eV": 0.4, "onset_of_direct_absorption_at_10_per_μm_eV": 1.92, "direct_absorption_at_589_nm_per_μm": 14, "efficiency_of_an_ideal_solar_cell_0.5_μm_thick_by_direct_absorption_percent": 18.3}, "ground_state": {"method": "r²SCAN", "program": "dft", "energy_above_hull_meV_per_atom": 6, "magnetic_order": "none"}, "notes_on_the_results": {"notes": ["Every transition is moved up by 0.26 eV, which makes the least direct gap 1.15 eV, as in HSE06. The band gap in HSE06 is 0.77 eV, and without phonons nothing is absorbed between the two.", "The transition across r²SCAN's least direct gap, at a point near k = (0, 0, 0.28), is weak: its Kane energy 2|p|²/m is 0.40 eV, as a mean over polarisations (0.00 along a, 1.2 along b and 0.00 along c). The first transition at that point whose mean Kane energy is 1 eV or more lies 0.19 eV higher.", "Some polarisation reaches 1 per μm at 1.15 eV, and at 1.48 eV all of them do, a spread of 0.33 eV. By axis, it is first reached at 1.48 eV along a, 1.15 eV along b and 1.28 eV along c.", "Up to 8 eV, the mean ε₂, smoothed, has a peak of 16 at 4.0 eV.", "Light of 589 nm lies above the direct gap, so the index there is the real part of a complex one, which we haven't tested and which can change fast with the wavelength. The mean index rises by 0.2334 from 656 to 486 nm, for an Abbe number of 13.1, which doesn't count, since the crystal absorbs at or near those wavelengths.", "Sunlight (AM1.5G) offers 56.2 mA/cm² above the band gap of 0.77 eV, of which a film 500 nm thick on a mirror, with no reflection at its front, absorbs 41.2 by direct transitions. With only the radiative loss of a perfect absorber with that gap, a film's efficiency would be 18.3%. With so indirect a gap a real film also absorbs with a phonon's help, as silicon does, and could be far more efficient.", "The onsets share the error of HSE06's gap. In our tests on 27 semiconductors to which it gave under 1 eV, HSE06 missed the measured gap by 0.2 eV on average.", "The remaining notes are on the crystal's structure and ground state.", "At its size, the gap in r²SCAN is typically 20 to 40% too narrow, by our tests, and can be under half the real one."]}, "run_times": {"this_property": ["HSE06 single point with band energies (28 atoms, 24 k-points, bands at 4 k-points): 85 s on 32 vCPUs (AMD EPYC).", "r²SCAN single point with independent-particle optics, 2 runs (28 atoms, 75 k-points): 28 s (1 k-point for the optics, 41 empty bands) and 17 min (124 empty bands) on 16 vCPUs (AMD EPYC).", "Together these used 5.4 vCPU-hours."]}}